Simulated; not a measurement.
{"formula": "La2OsO5", "space_group": "I4/m", "property": "Mössbauer parameters", "of": {"nucleus": "189Os"}, "method": {"name": "r²SCAN", "program": "dft", "known_error": "These runs use the DFT code's usual PAW data, as the ground state did."}, "notes": ["The parameters are for atoms at rest. Velocities are for the γ ray of 36.2 keV. The coupling is eQVzz, for the ground level's tabulated quadrupole moment Q of +860 mb (Stone, IAEA, INDC(NDS)-0833, 2021).", "The hyperfine field rests on the calculated magnetic order, leaves out its orbital and dipolar parts, which can be as large, and isn't given as a value. It has hardly been tested at this nucleus, and may be several times off.", "The isomer shift is against a source of ¹⁸⁹Ir, from the density at the nucleus by a straight line that is fitted to the measured shifts of 5 sites. So few sites, none of them in an alloy, make the known error itself unsure, and three of them are complex ions, which we calculated in salts of our own choice. We haven't compared this nucleus's calculated couplings with measured ones.", "Spin–orbit coupling is left out, which can move the gradients at and beside Os. In our tests it moved some heavy elements' by next to nothing, and Bi's in Bi₂Se₃ by over half.", "The gradients are those of the magnetic state, whose order, uneven filling of the orbitals or slight distortion can give a site a gradient or an asymmetry that the structure's symmetry forbids.", "The gradient at Os depends on how its open d shell is filled, which spin–orbit coupling, left out here, can change. In our tests on four salts of Fe with nearly degenerate d orbitals, the splittings were mostly 1.6 to 3 times too large.", "The remaining notes are on the crystal's structure and ground state.", "The magnetic orders were compared without spin–orbit coupling, which is strong on Os, and can change which is lowest.", "r²SCAN can choose the wrong magnetic order, or give one to a crystal that really has none."], "caution": "The crystal's structure or ground state is in some doubt; see the notes after the results.", "structure": {"cell": {"a": 8.96, "c": 6.028}, "sites": [["La", "8h", 0.1055, 0.3182, 0], ["Os", "4e", 0, 0, 0.318], ["O", "4d", 0, 0.5, 0.25], ["O", "16i", 0.0942, 0.8137, 0.2413]], "relaxed_in": "r²SCAN", "starting_structure": "a calculated one from the Open Quantum Materials Database"}, "values": {"sites": {"Os": {"isomer_shift_mm_per_s": -1.4, "quadrupole_coupling_mm_per_s": 54.07, "Vzz_1e21_V_per_m2": 75.9, "asymmetry": 0, "Vzz_axis": "along c", "contact_hyperfine_field_T": null}}}, "ground_state": {"method": "r²SCAN", "program": "dft", "energy_above_hull_meV_per_atom": 0, "magnetic_order": "antiferromagnetic"}, "notes_on_the_results": {"notes": ["At Os the calculation gives a contact hyperfine field of size 30.9 T.", "By Löwdin's projections in the DFT code, Os's d orbitals hold 5.98 electrons, and dxy + dx²−y² − (dxz + dyz)/2 − dz² is −0.19, with z along the axis of Vzz. These counts move charge from anions to cations, so they compare only between sites with like neighbours, and to about 0.03 electron. A positive imbalance makes Vzz more positive, but uneven p orbitals, which aren't counted, often outweigh it.", "The remaining notes are on the crystal's structure and ground state.", "Without a U, the gap in r²SCAN of a compound with moments on an open d shell can be several times too narrow."]}, "run_times": {"this_property": ["r²SCAN single point with electric field gradients (16 atoms, 192 k-points, spin-polarised): 3.5 min on 4 vCPUs (Intel Xeon).", "r²SCAN single point (16 atoms, 192 k-points, spin-polarised): 37 s on 16 vCPUs (Intel Xeon).", "Together these used 24 vCPU-minutes."]}}